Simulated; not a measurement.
{"formula": "TaNi14Sn", "space_group": "P4/mmm", "property": "electric field gradients and quadrupole couplings", "method": {"name": "r²SCAN", "program": "our DFT code", "known_error": "In our tests on 74 crystals, none a known magnet or with a U, 83 quadrupole couplings lay typically 10% from the measured ones, but small ones can be far off, and in four salts with nearly degenerate d orbitals Fe's Mössbauer splittings were mostly 1.6 to 3 times too large."}, "notes": ["The gradients are for atoms at rest. Vzz is the tensor's principal value of largest size. A coupling is the size of eQVzz/h, for the isotope's tabulated quadrupole moment Q (Stone, IAEA, INDC(NDS)-0833, 2021). A site's number counts its element's sites in the structure's order.", "Spin–orbit coupling is left out, which can move the gradients at and beside Ta and Sn. In our tests it moved some heavy elements' by next to nothing, and Bi's in Bi₂Se₃ by over half.", "The gradients are those of the magnetic state, whose order, uneven filling of the orbitals or slight distortion can give a site a gradient or an asymmetry that the structure's symmetry forbids. Where it makes a site's atoms differ, the largest is given. An NQR line leaves out the hyperfine field of that order, which would split it.", "The remaining notes are on the crystal's structure and ground state.", "r²SCAN can give a metal moments that are too large, or that the real one lacks, and can choose the wrong order."], "caution": "Some of these results are doubtful; see the notes after them.", "structure": {"cell": {"a": 5.073, "c": 7.104}, "sites": [["Ta", "1a", 0, 0, 0], ["Ni", "1b", 0, 0, 0.5], ["Ni", "1d", 0.5, 0.5, 0.5], ["Ni", "2e", 0, 0.5, 0.5], ["Ni", "2f", 0, 0.5, 0], ["Ni", "8r", 0.2472, 0.2472, 0.2634], ["Sn", "1c", 0.5, 0.5, 0]], "relaxed_in": "r²SCAN", "starting_structure": "a calculated one from the Alexandria database"}, "values": {"sites": {"Ta": {"Vzz_1e21_V_per_m2": -9.49, "asymmetry": 0.0, "isotope": "181Ta", "quadrupole_coupling_size_MHz": 727, "highest_NQR_line_MHz": 156}, "Ni1": {"Vzz_1e21_V_per_m2": 2.19, "asymmetry": 0.0, "Vzz_axis": "along c", "isotope": "61Ni", "quadrupole_coupling_size_MHz": 8.57, "highest_NQR_line_MHz": 4.28}, "Ni2": {"Vzz_1e21_V_per_m2": -2.38, "asymmetry": 0.0, "Vzz_axis": "along c", "isotope": "61Ni", "quadrupole_coupling_size_MHz": 9.33, "highest_NQR_line_MHz": 4.67}, "Ni3": {"Vzz_1e21_V_per_m2": 1.81, "asymmetry": 0.31, "Vzz_axis": "along c", "isotope": "61Ni", "quadrupole_coupling_size_MHz": 7.08, "highest_NQR_line_MHz": 3.59}, "Ni4": {"Vzz_1e21_V_per_m2": 5.15, "asymmetry": 0.69, "Vzz_axis": "at right angles to c (towards a neighbouring Ta)", "isotope": "61Ni", "quadrupole_coupling_size_MHz": 20.2, "highest_NQR_line_MHz": 10.9}, "Ni5": {"Vzz_1e21_V_per_m2": 0.82, "asymmetry": 0.33, "Vzz_axis": "at 51° to its shortest bond (to Ni)", "isotope": "61Ni", "quadrupole_coupling_size_MHz": 3.23, "highest_NQR_line_MHz": 1.64}, "Sn": {"Vzz_1e21_V_per_m2": 1.04, "asymmetry": 0.0}}}, "ground_state": {"method": "r²SCAN", "program": "our DFT code", "energy_above_hull_meV_per_atom": 54, "magnetic_order": "antiferromagnetic", "kind_of_order_is_decided_in_this_method": false}, "notes_on_the_results": {"notes": ["At Ni1, a coarser mesh of k-points changes the gradient by 20%.", "At Ni2, a coarser mesh of k-points changes the gradient by 8%.", "At Ni5, a coarser mesh of k-points changes the gradient by 6%.", "By Löwdin's projections, Ni1's d orbitals hold 8.74 electrons, and dxy + dx²−y² − (dxz + dyz)/2 − dz² is +0.08, with z along the axis of Vzz; Ni2's d orbitals hold 8.80 electrons, and dxy + dx²−y² − (dxz + dyz)/2 − dz² is −0.09, with z along the axis of Vzz; Ni4's d orbitals hold 8.91 electrons, and dxy + dx²−y² − (dxz + dyz)/2 − dz² is +0.11, with z along the axis of Vzz. These counts move charge from anions to cations, so they compare only between sites with like neighbours, and to about 0.03 electron. A positive imbalance makes Vzz more positive, but uneven p orbitals, which aren't counted, often outweigh it.", "The gradient at Ni1, Ni2, Ni3, Ni4 and Ni5 is less sure than the known error says. In our repeats of gradients over 0.3 × 10²¹ V/m² that passed our other checks, our DFT code's and VASP's sizes differed by over a quarter at 17 of 48 sites of Ni and 12 of 44 of Ir, against 4% of all others.", "At Ta and Sn, a coarser mesh of k-points may change the gradient by up to a quarter, or by 0.04 × 10²¹ V/m² where it is small.", "The remaining notes are on the crystal's structure and ground state.", "The magnetic order is undecided, since the lowest states are too close to rank with confidence."]}, "run_times": {"this_property": ["Our DFT code, r²SCAN single point with electric field gradients, 2 runs (32 atoms, spin-polarised): 67 s (128 k-points) and 94 s (294 k-points) on 16 vCPUs (Intel Xeon).", "Our DFT code, r²SCAN single point (32 atoms, 588 k-points, spin-polarised): 5.1 min on 16 vCPUs (Intel Xeon).", "Together these used 2.1 vCPU-hours."]}}